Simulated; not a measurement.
{"formula": "PtGeSe", "space_group": "P2_13", "property": "elastic stiffness", "method": {"name": "r²SCAN, from the stresses under strains of about 1% with the atoms relaxed, at 0 K", "program": "dft", "known_error": "In our tests of r²SCAN on semiconductors and insulators without moments, the bulk modulus was typically 6% from the measured one (167 crystals), and the shear modulus 4%, mostly too high (57)."}, "notes": ["The constants are the independent ones, in Voigt's notation.", "The first three moduli are a polycrystal's, as Hill's means of Reuss's and Voigt's bounds, and they give the sound speeds and the Debye temperature. The hydrostatic bulk modulus is a single crystal's, in the limit of zero pressure. The minimum conductivity is Cahill's estimate of what vibrations alone would carry in the same solid fully disordered, at high temperature, and isn't the crystal's.", "An elastically stable crystal can still have unstable vibrations.", "The values leave out spin–orbit coupling."], "caution": "The crystal's structure or ground state is in some doubt; see the notes after the results.", "structure": {"cell": {"a": 6.061}, "sites": [["Pt", "4a", 0.0082, 0.0082, 0.0082], ["Ge", "4a", 0.6169, 0.6169, 0.6169], ["Se", "4a", 0.3818, 0.3818, 0.3818]], "relaxed_in": "r²SCAN", "starting_structure": "a guess, made by putting other elements into another crystal's structure, and relaxing or resizing it with learned potentials"}, "values": {"bulk_modulus_GPa": 135, "shear_modulus_GPa": 78.5, "young_modulus_GPa": 197, "poisson_ratio": 0.26, "elastically_stable": true, "elastic_constants_GPa": {"C11": 271, "C12": 67.8, "C44": 66.2}, "density_g_per_cm3": 10.3, "hydrostatic_bulk_modulus_GPa": 135, "bulk_modulus_bounds_GPa": [135, 135], "shear_modulus_bounds_GPa": [76.8, 80.3], "universal_anisotropy_index": 0.22, "bulk_over_shear_modulus": 1.72, "young_moduli_along_x_y_z_GPa": [243, 243, 243], "linear_compressibilities_along_x_y_z_per_TPa": [2.46, 2.46, 2.46], "longitudinal_sound_speed_km_per_s": 4.82, "transverse_sound_speed_km_per_s": 2.76, "mean_sound_speed_km_per_s": 3.06, "debye_temperature_K": 344, "minimum_lattice_thermal_conductivity_W_per_m_K": 0.82}, "measured": ["Measured on GePtSe (Pca21): density 10.57 g/cm³ (X-ray density).", "Measured on PtGeSe (orthorhombic, Pca21): density 10.52 g/cm³ (X-ray density)."], "ground_state": {"method": "r²SCAN", "program": "dft", "energy_above_hull_meV_per_atom": 22, "magnetic_order": "none"}, "notes_on_the_results": {"notes": ["The remaining notes are on the crystal's structure and ground state.", "The crystal lies 22 meV per atom above another structure of this formula, a measured one (COD 2106920) in space group Pca2_1.", "At its size, the gap in r²SCAN is typically 20 to 40% too narrow, by our tests, and can be under half the real one."]}, "run_times": {"this_property": ["r²SCAN relaxation in a fixed cell for the elastic constants, 2 runs (12 atoms, 250 k-points, 4 steps): 36 to 37 s each on 16 vCPUs (AMD EPYC)."]}}